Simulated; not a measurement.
{"title": "HF breaking the Si–O back bond of (*O)₃Si(CF₃), with H₂O as the proton's relay, on α-cristobalite SiO₂(101) with 4.9 single silanols per nm²", "sort": "cleavage of a back bond", "process": "chemical etching, by neutral molecules or atoms in a vacuum, with no ions, light or solvent", "equation": "(*O)₃Si(CF₃) + HF(g) + H₂O(g) → (*O)₂SiF(CF₃) + *OH + H₂O(g)", "notation": "A star marks an atom that is bound to the rest of the solid, a dot a dangling bond, and (g) one molecule or atom in the gas.", "surface": "α-cristobalite SiO₂(101) with 4.9 single silanols per nm². On the reacting Si atom, CF₃ took the place of OH.", "molecules": ["HF, hydrogen fluoride", "H₂O, water"], "series": [{"series": "A molecule breaks one of a surface atom's bonds (the etchant: HF; the surface: α-cristobalite SiO₂(101) with 4.9 single silanols per nm²; the site: 1; the bond: to *O (a back bond); the atom's end groups: (CF₃); the atom's bonds to the solid: 3)", "what_changes": "the proton's relay", "here": "H₂O"}, {"series": "A molecule breaks one of a surface atom's bonds (the etchant: HF; the proton's relay: H₂O; the surface: α-cristobalite SiO₂(101) with 4.9 single silanols per nm²; the site: 1; the bond: to *O (a back bond); the atom's bonds to the solid: 3)", "what_changes": "the atom's end groups", "here": "(CF₃)"}, {"series": "A molecule breaks one of a surface atom's bonds (the etchant: HF; the proton's relay: H₂O; the atom's end groups: (CF₃); the atom's bonds to the solid: 3; the kind of bond: one to the solid)", "what_changes": "the surface and its site", "here": "α-cristobalite SiO₂(101) with 4.9 single silanols per nm²; site 1; (*O)₃Si(CF₃); bond to *O (a back bond)"}], "method": {"slab": "The slab was cut from the bulk crystal, with two sheets of tetrahedra. Its lowest layers are held at the bulk's places, and their cut bonds are capped with H. Its top was annealed with the learned potential PET-MAD-S 1.6, and r²SCAN+rVV10 then chose among several forms. For this record DFT relaxed all but the 40 held atoms of the slab's 114 (Si₃₂CH₁₅O₆₃F₃), in a periodic cell of 12.86 by 12.86 Å at 99° (1.63 nm²) that is 25 Å high. The cell's sides and the held atoms' places were set beforehand, with our DFT code, another plane-wave PAW code.", "dft": "Plane-wave PAW DFT in VASP 6.6.1, with a cutoff of 500 eV, the Γ point alone, Gaussian smearing of 0.01 eV and a dipole correction. Each gas is one molecule in a box, at the same cutoff. The PAW datasets are VASP's C_GW_new, F_GW_new, H_GW, O_GW_new and Si, whose projectors are applied in real space on slabs. Structures were converged on r²SCAN+rVV10's own forces, to 0.03 eV/Å unless a doubt says otherwise, by our optimiser, in which a learned potential only chooses the next point. Each energy is then a single point from a fresh start, with its total moment held at a whole number. Where a closed shell on a slab had orbitals that polarise easily, or a narrow gap, a start with opposed moments was tried too, and a triplet if that won, if the gap was narrow or, in r²SCAN+rVV10, if one atom had filled and empty levels close together. A molecule with a small gap was tried at other total moments. Other methods began from r²SCAN+rVV10's moments, and on a slab kept an open shell's total. The lowest state is given, and that search can miss a lower one. The values in HSE06-D3(BJ), rev-vdW-DF2 and RPBE are such single points on r²SCAN+rVV10's structures, and not those methods' own minima or saddles. RPBE has no dispersion term, so can put a state that dispersion binds, as it does a large adsorbed molecule, far too high. Short launches in RPBE start each run, seed its spins, and print the charges of r²SCAN+rVV10's orbitals, which they then hold still. Their energies and forces, of which VASP can warn, aren't used. HSE06's exact exchange is on VASP's coarser grid (PRECFOCK = Fast), which by an estimate puts about 1% of such cases off by 0.02 to 0.05 eV, or over 10% of a small value.", "search": "Paths were searched with the potential PET-MAD (PET-MAD-S 1.6, learned from r²SCAN without spin), with D3(BJ) added. From 3 choices of reacting atoms it relaxed 175 poses with the bonds half made, tried to climb from 30 of them to saddles, and drove the bonds from 16 other starts, and found 18 paths, repeats included. 9 of the lowest paths were then tried in DFT. The record gives one that runs downhill from the gas if there is one, and otherwise the lowest, preferring those without side reactions. Each saddle has a negative curvature in DFT, and was followed down on both sides. A lower path, or another reaction altogether, may exist. Any barrier between the gas and the path's start wasn't searched for in DFT. Beside those counts, a second search from 36 new starts, with another learned potential, offered DFT two further paths. The path that is given came from it. The lowest product was also sought by a second search, from new starts. Adsorbed forms were then sought again, by 236 relaxations on PET-MAD, this time also keeping those in which a proton passes to a base. DFT relaxed none of the new forms.", "clusters": "A value “on a cluster” is the slab's in HSE06-D3(BJ), plus the named method's less HSE06-D3(BJ)'s on CH11FO4Si2, which is cut from each structure around the reacting atoms, with H on its 8 cut bonds. A gas is its own cluster. Those runs are PySCF's, all-electron and scalar-relativistic (X2C), with density fitting and no counterpoise correction. The functionals are in x2c-TZVPPall with added diffuse functions, and the VV10 and rVV10 terms are evaluated on densities that were converged without them. CCSD(T) is on restricted Hartree–Fock orbitals in x2c-TZVPPall, with a frozen core, and without the empty natural orbitals that MP2 and HSE06 hardly fill. MP2 adds those orbitals and the step to x2c-QZVPPall with diffuse functions, without extrapolating. Whatever the cluster leaves out, such as most of a molecule's binding by dispersion, stays the hybrid's. As a test of the cut, the change from r²SCAN+rVV10 to HSE06-D3(BJ) in the barrier differs by 0.08 eV between cluster and slab, or 5% of that value. In six steps of deposition, ωB97M-V's values on a cluster lay a mean 0.07 eV (6%) from its values on the whole slab in our DFT code, mostly binding more, and 0.19 eV (25%) for one adsorption.", "zero_point_terms": "They are harmonic, from the vibrations of 11 atoms at and around the reacting bonds, with all the others held. DFT's are from central differences of 0.03 Å, which soften the turning of an X–H, so that a free H₂'s or HF's reads up to about 200i cm⁻¹. "}, "known_errors": ["Where 17 saddles from the same search were set against experiments, mostly for small molecules on silicon and metals, r²SCAN+rVV10's energy from the gas was off by 0.38 eV on average (70% of their mean size), and too low in 16. Against seven measured activation energies of eliminations from silanes, halodisilanes and germanes in the gas, r²SCAN+rVV10 with zero-point terms was off by 0.18 eV on average (8%), and missed our mark on the changes between like reactions (0.28 eV off, or about 100% of their mean size). On those molecules ωB97M-V (7%) and CCSD(T) (5%) met our marks. The highest step of one atom's removal didn't predict the measured activation energies of eight whole etches of Si and SiO₂, and missed our mark. Three of those, all by halogens or their atoms, had a stage for which no path to a stable product was found, and the other five were off by 0.8 eV on average (about 80%). These checks, and any counts of repeated searches, are from calculations in our DFT code, another code. The quickest 26 of 28 steps that were searched afresh in both codes had the same sort of outcome, though in one a search found only a part of the path. Their r²SCAN+rVV10 barriers and other energies differed by a mean 0.018 eV (under 2%), and by at most 0.05 eV but for two reaction energies (0.13 and 0.28 eV), whose searches probably found different products. The other 2 weren't compared.", "In a random 44 steps with a whole barrier, a harder search from another seed moved that by a mean 0.04 eV (3%), and lowered no highest saddle by over 0.05 eV, but in two it found only a barrier 0.3 or 0.5 eV (5 or 48%) higher. Of eight with a partial or stray path, it lowered one by 1.05 eV (75% of those barriers' mean). Of 11 with no barrier, it gave a saddle in one. ", "Energies are electronic ones, extrapolated to no smearing, with no zero-point, thermal or entropy terms and no spin–orbit coupling. They hold for this slab and coverage, and the slab's size wasn't varied for this case.", "A lower adsorbed form may still lie nearby. "], "doubts": ["Some of these results are doubtful; see the notes after them."], "reacting_bonds": {"mechanism_searched": "The reacting Si atom gains F, and the O atom from which it parts gains H. The proton goes by way of H₂O, which takes it and gives up one of its own.", "site_and_mechanism": "by a relay", "bonds_to_form": ["Si81–F115", "O117–H116", "O85–H118"], "bonds_to_break": ["F115–H116", "O117–H118", "Si81–O85"]}, "outcome": "One saddle was found on the path. The step's largest rise is from the adsorbed complex to the products apart. The path's end is barely a minimum, and would hardly last.", "values": [{"quantity": "barrier", "definition": "The energy of the saddle less that of the adsorbed complex. The path itself starts 0.19 eV above the latter, and no barrier between those two was calculated.", "eV": {"r²SCAN+rVV10": 1.52, "CCSD(T) on a cluster": 1.57, "HSE06-D3(BJ)": 1.68, "rev-vdW-DF2": 1.69, "RPBE": 1.98, "ωB97M-V on a cluster": 1.57}}, {"quantity": "saddle's energy from the gas", "definition": "The energy of the saddle less that of the reactants apart. It's negative where the saddle lies below the gas's level.", "eV": {"r²SCAN+rVV10": 0.12, "CCSD(T) on a cluster": 0.39, "HSE06-D3(BJ)": 0.36, "rev-vdW-DF2": 0.37, "RPBE": 1.18, "ωB97M-V on a cluster": 0.32}}, {"quantity": "reverse barrier", "definition": "The energy of the saddle less that of the path's end.", "eV": {"r²SCAN+rVV10": 0.02, "CCSD(T) on a cluster": 0.01, "HSE06-D3(BJ)": 0.02, "rev-vdW-DF2": 0.02, "RPBE": 0.02, "ωB97M-V on a cluster": 0.01}}, {"quantity": "largest rise", "definition": "Each method's own largest rise from one state to a later one, between the reactants and the products, among the states that it calculated. In r²SCAN+rVV10 it's from the adsorbed complex to the products apart. In r²SCAN+rVV10 its surface after the step lies 1.27 eV above the lowest product found, so a better way to the gas may need up to that much less.", "eV": {"r²SCAN+rVV10": 2.19, "CCSD(T) on a cluster": 2.18, "HSE06-D3(BJ)": 2.28, "rev-vdW-DF2": 2.3, "RPBE": 2.3, "ωB97M-V on a cluster": 2.21}}, {"quantity": "adsorption energy", "definition": "The energy of the adsorbed complex less that of the reactants apart. It's negative where the gas binds, before it reacts. Only places near the reacting sites were searched.", "eV": {"r²SCAN+rVV10": -1.4, "CCSD(T) on a cluster": -1.19, "HSE06-D3(BJ)": -1.32, "rev-vdW-DF2": -1.31, "RPBE": -0.79, "ωB97M-V on a cluster": -1.25}}, {"quantity": "reaction energy", "definition": "The energy of the products apart less that of the reactants apart. It's negative where the step releases energy. The surface after was relaxed from this path's end, and may not be in its lowest form.", "eV": {"r²SCAN+rVV10": 0.79, "CCSD(T) on a cluster": 1.0, "HSE06-D3(BJ)": 0.96, "rev-vdW-DF2": 0.99, "RPBE": 1.5, "ωB97M-V on a cluster": 0.96}}, {"quantity": "reaction energy to the lowest product found", "definition": "The same equation's energy, to the lowest product of a separate search over sites and conformers, which a learned potential proposed and DFT relaxed. No path to that product was calculated. This case's series take this value. Its route or site: by a relay. In it O57 is bonded to H118 and Si53; Si81 is bonded to F115, O78, O85 and C111; F115 is bonded to Si81; H118 is bonded to O57.", "eV": {"r²SCAN+rVV10": -0.48, "HSE06-D3(BJ)": -0.32, "rev-vdW-DF2": -0.39, "RPBE": -0.11}, "agreement": "The slab's 3 methods with dispersion agree on the sign, and span 0.16 eV, or 33% of r²SCAN+rVV10's value. RPBE, without dispersion, has the same sign as r²SCAN+rVV10."}, {"quantity": "reaction energy before anything leaves", "definition": "The energy of the path's end less that of the reactants apart.", "eV": {"r²SCAN+rVV10": 0.1, "CCSD(T) on a cluster": 0.37, "HSE06-D3(BJ)": 0.34, "rev-vdW-DF2": 0.35, "RPBE": 1.16, "ωB97M-V on a cluster": 0.31}}, {"quantity": "desorption energy of what leaves", "definition": "The energy of the products apart less that of the path's end. It includes the surface's relaxation afterwards, and no barrier to it was searched for. In r²SCAN+rVV10 its surface after the step lies 1.27 eV above the lowest product found, so a better way to the gas may need up to that much less.", "eV": {"r²SCAN+rVV10": 0.69, "CCSD(T) on a cluster": 0.63, "HSE06-D3(BJ)": 0.62, "rev-vdW-DF2": 0.64, "RPBE": 0.34, "ωB97M-V on a cluster": 0.65}}], "notes": ["No rate is given, since the barrier or the vibrations that were calculated don't support one."], "states": {"about": "All of these are r²SCAN+rVV10's, unless a key names another method. An atom's number is its place in the cell, and a bonded neighbour is any atom within about 1.3 times the sum of the covalent radii, which at a saddle can be a mere contact. Energies count from the surface before the step, with any arriving gas far away. An imaginary wavenumber is from DFT's curvature along a direction that the optimiser's model gave, so its size is roughly a lower limit. Stiff vibrations are the harmonic ones above 1300 cm⁻¹, of the atoms around the reacting bonds alone. A slab's gap and edges are those of the whole thin slab at its k-points, surface states and underside included, so they aren't the material's own. Where a molecule has no bound empty level, its LUMO is a state of its box. The dipole is the whole cell's, and is positive where its positive end is on top. Bader's charges are from VASP's smooth valence density, in basins that critic2 found, and in tests lay up to 0.23 e from those of our DFT code (about 6% of Si's, and 10% of H's). ", "in_order": [{"state": "the surface before the step", "is": "a minimum", "lengths_Å": {"Si81–O85": 1.61}, "bonded_neighbours_Å": {"Si81": "O85 1.61, O57 1.61, O78 1.61, C111 1.92", "O85": "Si81 1.61, Si61 1.62"}, "bader_charges_e": {"Si81": 3.15, "O85": -1.61}, "gap_eV": {"r²SCAN+rVV10": 6.75, "HSE06-D3(BJ)": 7.87}, "band_edges_from_the_vacuum_eV": {"r²SCAN+rVV10": {"highest_filled": -8.4, "lowest_empty": -1.65}, "HSE06-D3(BJ)": {"highest_filled": -9.34, "lowest_empty": -1.47}}, "dipole_e_Å": -0.25, "angles_deg": {"Si81–O85–Si61": 142}}, {"state": "the first arriving gas", "is": "a molecule of HF", "lengths_Å": {"F115–H116": 0.92}, "stiff_vibrations_per_cm": [4055], "bonded_neighbours_Å": {"F115": "H116 0.92", "H116": "F115 0.92"}, "bader_charges_e": {"F115": -0.77, "H116": 0.77}, "homo_lumo_gap_eV": {"r²SCAN+rVV10": 9.72, "HSE06-D3(BJ)": 10.73}}, {"state": "the second arriving gas", "is": "a molecule of H₂O", "lengths_Å": {"O117–H118": 0.96}, "stiff_vibrations_per_cm": [1629, 3778, 3882], "bonded_neighbours_Å": {"O117": "H118 0.96, H119 0.96", "H118": "O117 0.96"}, "bader_charges_e": {"O117": -1.25, "H118": 0.62}, "homo_lumo_gap_eV": {"r²SCAN+rVV10": 7.19, "HSE06-D3(BJ)": 7.95}}, {"state": "the adsorbed complex", "is": "a minimum off the path, the lowest that was found with the gas whole, which may lie at another site", "energy_eV": -1.4, "lengths_Å": {"O117–H116": 1.37, "F115–H116": 1.03, "O117–H118": 0.97, "F115–H103": 1.65, "H119–O100": 1.73}, "stiff_vibrations_per_cm": [1341, 1644, 2248, 3381, 3766], "bonded_neighbours_Å": {"O100": "H104 0.97, Si76 1.64", "H103": "O99 0.98", "F115": "H116 1.03", "H116": "F115 1.03", "O117": "H118 0.97, H119 0.98", "H118": "O117 0.97", "H119": "O117 0.98"}, "bader_charges_e": {"O100": -1.49, "H103": 0.71, "F115": -0.81, "H116": 0.75, "O117": -1.31, "H118": 0.68, "H119": 0.69, "sum over the atoms from the gas": 0.01}, "gap_eV": {"r²SCAN+rVV10": 6.56, "HSE06-D3(BJ)": 7.71}, "dipole_e_Å": -0.34}, {"state": "the path's start", "is": "a minimum", "energy_eV": -1.21, "lengths_Å": {"Si81–F115": 4.62, "O117–H116": 1.5, "O85–H118": 2.3, "F115–H116": 0.98, "O117–H118": 0.96, "Si81–O85": 1.62}}, {"state": "the saddle", "is": "a saddle", "energy_eV": 0.12, "lengths_Å": {"Si81–F115": 1.58, "O117–H116": 0.96, "O85–H118": 0.96, "F115–H116": 4.2, "O117–H118": 2.25, "Si81–O85": 3.01}, "angles_deg": {"H116–F115–Si81": 156, "O85–Si81–F115": 51, "F115–H116–O117": 74, "H118–O117–H116": 113, "O117–H118–O85": 134, "Si81–O85–H118": 96}, "stiff_vibrations_per_cm": [1659, 3481, 3785, 3832], "bonded_neighbours_Å": {"Si81": "F115 1.58, O78 1.60, O57 1.61, C111 1.97", "O85": "H118 0.96, Si61 1.60", "F115": "Si81 1.58", "H116": "O117 0.96", "O117": "H116 0.96, H119 0.98", "H118": "O85 0.96"}, "bader_charges_e": {"Si81": 3.14, "O85": -1.48, "F115": -0.83, "H116": 0.66, "O117": -1.34, "H118": 0.69}, "gap_eV": {"r²SCAN+rVV10": 6.54, "HSE06-D3(BJ)": 7.55}, "dipole_e_Å": 0.27}, {"state": "the path's end", "is": "a minimum", "energy_eV": 0.1, "lengths_Å": {"Si81–F115": 1.58, "O117–H116": 0.96, "O85–H118": 0.96, "F115–H116": 4.5, "O117–H118": 2.28, "Si81–O85": 3.23}, "stiff_vibrations_per_cm": [1663, 3452, 3799, 3835], "bonded_neighbours_Å": {"Si81": "F115 1.58, O78 1.61, O57 1.61, C111 1.96", "O85": "H118 0.96, Si61 1.61", "F115": "Si81 1.58", "H116": "O117 0.96", "O117": "H116 0.96, H119 0.98", "H118": "O85 0.96"}, "bader_charges_e": {"Si81": 3.14, "O85": -1.48, "F115": -0.83, "H116": 0.66, "O117": -1.32, "H118": 0.69}, "gap_eV": {"r²SCAN+rVV10": 6.43, "HSE06-D3(BJ)": 7.43}, "dipole_e_Å": 0.32}, {"state": "the surface after the step", "is": "a minimum", "lengths_Å": {"Si81–F115": 1.59, "O85–H118": 0.96, "Si81–O85": 3.56}, "stiff_vibrations_per_cm": [3785], "bonded_neighbours_Å": {"Si81": "F115 1.59, O57 1.60, O78 1.60, C111 1.95", "O85": "H118 0.96, Si61 1.60", "F115": "Si81 1.59", "H118": "O85 0.96"}, "bader_charges_e": {"Si81": 3.13, "O85": -1.53, "F115": -0.84, "H118": 0.73}, "gap_eV": {"r²SCAN+rVV10": 6.45, "HSE06-D3(BJ)": 7.45}, "band_edges_from_the_vacuum_eV": {"r²SCAN+rVV10": {"highest_filled": -7.8, "lowest_empty": -1.36}, "HSE06-D3(BJ)": {"highest_filled": -8.73, "lowest_empty": -1.28}}, "dipole_e_Å": 0.18}, {"state": "the leaving gas", "is": "a molecule of H₂O", "lengths_Å": {"O117–H116": 0.96}, "stiff_vibrations_per_cm": [1636, 3785, 3888], "bonded_neighbours_Å": {"H116": "O117 0.96", "O117": "H119 0.96, H116 0.96"}, "bader_charges_e": {"H116": 0.62, "O117": -1.24}, "homo_lumo_gap_eV": {"r²SCAN+rVV10": 7.19, "HSE06-D3(BJ)": 7.96}}]}, "structures": {"about": "Positions in Å of the reacting groups and the atoms that hold them, with the vacuum along +z. The minima and saddles are r²SCAN+rVV10's. The slab is periodic in its plane, so two bonded atoms may be printed a cell apart.", "the path's start": "O57 5.33 11.16 11.67; Si61 7.45 14.08 11.85; O78 3.77 13.13 12.41; Si81 5.13 12.35 12.73; O85 6.38 13.37 12.85; C111 4.98 11.58 14.47; F115 3.06 14.97 15.92; H116 3.98 15.13 15.62; O117 5.42 15.33 15.25; H118 5.81 14.66 14.67; H119 5.76 16.18 14.93", "the saddle": "O57 5.17 10.81 11.94; Si61 7.58 14.26 11.72; O78 3.56 12.72 12.54; Si81 4.54 11.62 13.18; O85 6.48 13.89 12.83; C111 3.82 10.54 14.66; F115 5.56 12.21 14.22; H116 8.16 15.10 15.83; O117 8.29 15.13 14.88; H118 6.77 13.91 13.74; H119 7.95 16.00 14.59", "the path's end": "O57 5.05 10.62 11.83; Si61 7.57 14.34 11.74; O78 3.65 12.68 12.49; Si81 4.61 11.52 13.08; O85 6.47 14.15 12.90; C111 3.90 10.67 14.69; F115 5.88 12.01 13.87; H116 8.26 15.24 15.90; O117 8.36 15.19 14.95; H118 6.82 13.99 13.79; H119 7.96 16.02 14.60"}, "notes_on_the_results": {"doubts": ["Another proposed path, which might be lower, came to nothing in DFT. What stays took another site.", "At the saddle none of the step's own bonds is clearly forming or breaking: each is either well beyond a bond's length or little changed by the unstable mode, in which F115 moves most. So it's either a very loose saddle or that of another motion on the way, such as a group's turning. Values that rest on it are this path's, and a better path may lie lower."]}, "run_times": ["relaxations with the learned potential PET-MAD and D3(BJ) (114 atoms): 111 s on 8 vCPUs (Intel Xeon).", "search for the lowest product with the learned potential PET-MAD and D3(BJ), 2 runs (116 to 119 atoms): 419 to 531 s each on 16 vCPUs (Intel Xeon).", "search for the step's paths with the learned potential PET-MAD and D3(BJ) (119 atoms): 7,679 s on 16 vCPUs (Intel Xeon).", "starts for a second search with the learned potential PET-MAD and D3(BJ) (119 atoms): 597 s on 8 vCPUs (AMD EPYC).", "searches for saddles and their ends with a learned potential, and not DFT (119 atoms): 331 s on one shared H100.", "single points on a second search's paths with the learned potential PET-MAD and D3(BJ) (119 atoms): 280 s on 4 vCPUs (AMD EPYC).", "first guesses at the step's saddles with the learned potential PET-MAD and D3(BJ) (116 atoms): 443 s on 16 vCPUs (AMD EPYC).", "relaxations with a learned potential, and not DFT (116 atoms): 61 s on one shared H100.", "checks of the proposed structures with the learned potential PET-MAD and D3(BJ) (116 atoms): 23 s on 8 vCPUs (AMD EPYC).", "search for adsorbed complexes with the learned potential PET-MAD and D3(BJ), 2 runs (119 atoms): 1,108 to 1,222 s each on 16 vCPUs (AMD EPYC).", "single points of a molecule or a capped cluster in HSE06-D3(BJ), ωB97M-V, r²SCAN+rVV10, in a triple-zeta basis, in PySCF, 8 runs (2 to 19 atoms): 8 to 165 s each on 8 vCPUs (AMD EPYC, Intel Xeon).", "CCSD(T) of a molecule or a capped cluster in a triple-zeta basis, with MP2 in a quadruple-zeta one, in PySCF, 4 runs (2 to 14 atoms): 6 to 174 s each on 8 vCPUs (AMD EPYC, Intel Xeon).", "CCSD(T) of a molecule or a capped cluster in a triple-zeta basis, with MP2 in a quadruple-zeta one, in PySCF, 4 runs (16 to 19 atoms): 205 to 605 s each on 16 vCPUs (AMD EPYC)."]}